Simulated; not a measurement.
{"formula": "NaI·2H2O", "space_group": "P-1", "property": "Seebeck coefficient against doping and temperature", "of": {"carriers": "holes"}, "method": {"name": "Boltzmann equation at a constant relaxation time, on r²SCAN's bands with spin–orbit coupling and without rVV10", "program": "The DFT code and BoltzTraP2 26.3.1", "known_error": "In our only tests with gaps over 1 eV in r²SCAN, on three oxides and TiCoSb, whose gaps reach 2.2 eV, it fell short of all 14 measured coefficients, typically by a third."}, "notes": ["BoltzTraP2 interpolated the bands from 206 k-points that symmetry leaves distinct, and misses further points near the edges by about 1 meV.", "Each mass is that of one parabolic band with as many holes and the same conductivity or Seebeck coefficient.", "While one sign of carrier conducts, the coefficient depends on how the relaxation time changes with energy, and not on its length. The second set of values has scattering in proportion to the density of states, which in doped crystals missed measurements by more, nearly always falling short, and sometimes had the wrong sign.", "The highest power factor is sought among the dopings of 10¹⁷ to 10²¹ per cm³ that give the coefficient the carriers' own sign, and leave the Fermi level within 0.5 eV of the gap.", "Doping only moves the Fermi level in the static crystal's bands, which is crude at 10²¹ per cm³. Phonon drag and polarons are left out, and whether the crystal can be so doped or so heated isn't calculated.", "The remaining notes are on the crystal's structure and ground state.", "The gap in r²SCAN+rVV10 is typically 20 to 30% too narrow, by our tests.", "With spin–orbit coupling a gap in r²SCAN+rVV10 is usually too narrow, so it needn't be nearer the real one than the gap without."], "caution": "Some of these results are doubtful; see the notes after them.", "structure": {"cell": {"a": 5.857, "b": 7.066, "c": 7.076, "alpha": 109.6, "beta": 98.53, "gamma": 114.44}, "sites": [["Na", "2i", 0.1815, 0.3588, 0.0176], ["O", "2i", 0.2172, 0.7195, 0.2126], ["O", "2i", 0.3802, 0.5133, 0.7894], ["H", "2i", 0.2049, 0.7603, 0.3552], ["H", "2i", 0.2862, 0.3893, 0.6453], ["H", "2i", 0.34, 0.6322, 0.7825], ["H", "2i", 0.3861, 0.8458, 0.2298], ["I", "2i", 0.1318, 0.8768, 0.7223]], "relaxed_in": "r²SCAN+rVV10", "starting_structure": "a measured one from the Crystallography Open Database"}, "values": {"net_doping_per_cm3": [1e+18, 1e+19, 1e+20, 1e+21], "seebeck_coefficient_microvolt_per_K": {"300 K": [731, 533, 336, 146], "600 K": [775, 576, 378, 175], "900 K": [794, 596, 397, 194]}, "seebeck_coefficient_with_scattering_by_density_of_states_microvolt_per_K": {"300 K": [660, 462, 269, 112], "600 K": [754, 555, 358, 166], "900 K": [788, 590, 392, 194]}, "seebeck_coefficient_by_axis_microvolt_per_K": {"best conducting": {"300 K": [737, 538, 341, 149], "600 K": [773, 575, 376, 172], "900 K": [787, 589, 390, 185]}, "second": {"300 K": [691, 493, 298, 122], "600 K": [785, 586, 389, 200], "900 K": [842, 644, 446, 254]}, "third": {"300 K": [719, 521, 323, 130], "600 K": [784, 585, 387, 190], "900 K": [820, 622, 424, 226]}}, "conductivity_over_relaxation_time_1e18_per_ohm_m_s": {"300 K": [0.0058, 0.058, 0.57, 4.9], "600 K": [0.0038, 0.038, 0.38, 3.4], "900 K": [0.0028, 0.028, 0.28, 2.5]}, "conductivity_over_relaxation_time_by_axis_1e18_per_ohm_m_s": {"best conducting": {"300 K": [0.015, 0.15, 1.5, 13], "600 K": [0.0099, 0.099, 0.98, 8.9], "900 K": [0.0071, 0.071, 0.71, 6.4]}, "second": {"300 K": [0.0017, 0.017, 0.16, 1.1], "600 K": [0.00099, 0.0099, 0.097, 0.86], "900 K": [0.00083, 0.0083, 0.083, 0.79]}, "third": {"300 K": [0.00077, 0.0077, 0.075, 0.61], "600 K": [0.00049, 0.0049, 0.048, 0.43], "900 K": [0.00039, 0.0039, 0.038, 0.36]}}, "fermi_level_below_the_valence_band_top_eV": {"300 K": [-0.16, -0.1, -0.04, 0.03], "600 K": [-0.38, -0.26, -0.14, -0.01], "900 K": [-0.61, -0.43, -0.25, -0.06]}, "conductivity_mass_in_electron_masses": {"300 K": [4.9, 4.9, 5.0, 5.7], "600 K": [7.4, 7.4, 7.5, 8.3], "900 K": [10, 10, 10, 11]}, "seebeck_mass_in_electron_masses": {"300 K": [6.3, 6.3, 6.3, 5.9], "600 K": [4.4, 4.4, 4.4, 3.9], "900 K": [3.4, 3.4, 3.4, 3.1]}, "highest_power_factor_over_relaxation_time_1e10_W_per_m_K2_s": {"300 K": 11, "600 K": 11, "900 K": 9.5}, "doping_at_that_power_factor_per_cm3": {"300 K": 7e+20, "600 K": 8e+20, "900 K": 9e+20}, "seebeck_coefficient_at_that_power_factor_microvolt_per_K": {"300 K": 181, "600 K": 196, "900 K": 202}, "gap_of_these_bands_eV": 4.2}, "ground_state": {"method": "r²SCAN+rVV10", "program": "dft", "energy_above_hull_meV_per_atom": 0, "magnetic_order": "none"}, "notes_on_the_results": {"notes": ["The bands have a gap of 4.20 eV, against a gap of 4.41 eV without spin–orbit coupling.", "Within 0.3 eV of their top, the valence bands have maxima at Γ (one valley), at the zone-boundary point k = (0.5, −0.5, 0.5) (one valley, 0.22 eV lower) and at Γ (one valley, 0.26 eV lower). Here k is in the reciprocal axes of the conventional cell. Valleys with a barrier of under 15 meV between them count as one.", "The values without an axis are for grains of all orientations side by side. In so low a symmetry the axes are the conductivity's principal ones, which are found anew at each doping and temperature. It can conduct under 5% as well along the third as it does at best, so the coefficient there is of little use."]}, "run_times": {"this_property": ["r²SCAN single point (16 atoms, 48 k-points): 12 s on 4 vCPUs (AMD EPYC).", "r²SCAN single point (16 atoms, 180 k-points): 13 s on 16 vCPUs (AMD EPYC).", "r²SCAN single point with band energies, 2 runs (16 atoms, 48 k-points): 5 s (bands at 60 k-points) and 9 s (bands at 180 k-points) on 16 vCPUs (AMD EPYC).", "r²SCAN+SOC single point with band energies, 3 runs (16 atoms, 48 k-points): from 15 s (bands at 62 k-points) to 20 s (bands at 81 k-points) on 16 vCPUs (AMD EPYC), summing to 55 s.", "BoltzTraP2, band interpolation and Boltzmann transport (16 atoms, 6 bands, 206 irreducible k-points): 8 s on 4 vCPUs (AMD EPYC).", "BoltzTraP2, band interpolation and search for valleys (16 atoms, 6 bands, 206 irreducible k-points): 4 s on 4 vCPUs (AMD EPYC).", "Together these used 23 vCPU-minutes."]}}